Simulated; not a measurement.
{"material": "amorphous Sb₄₀Se₃₂Te₂₈", "nominal_atomic_percent": {"Sb": 40.0, "Se": 32.0, "Te": 28.0}, "how_its_cells_were_made": "A learned potential (a NEP) cooled 6 melts of about 100 atoms (starting temperature 1200 K) at 0.7 to 6.3 K/ps, under 0.3 GPa, and another, PET-MAD, annealed them. VASP, in r²SCAN+rVV10 without spin, then relaxed each glass's atoms and volume at 0 K. The melts were cooled under a load, which was chosen to bring six trial glasses near their measured densities. So fast a quench leaves more disorder than a real glass has, and the composition may really crystallise or unmix.", "cell": "Number 6 of 6. One cell's values scatter about the glass's.", "atoms_in_the_cell": {"Sb": 40, "Se": 32, "Te": 28}, "structure": {"method": "A learned potential's quench, last relaxed in r²SCAN+rVV10 by our DFT code.", "cubic_cell_side_angstrom": 14.753, "positions_angstrom": {"Sb": [[2.15, 13.81, 5.28], [12.53, 10.64, 14.11], [14.48, 6.88, 5.25], [13.29, 1.3, 4.16], [12.61, 2.24, 8.77], [11.84, 8.97, 10.53], [11.21, 14.72, 0.9], [14.15, 12.41, 2.59], [7.11, 11.57, 1.64], [0.26, 3.85, 11.89], [7.48, 12.74, 5.07], [2.01, 4.71, 0.67], [8.27, 6.72, 12.63], [14.66, 8.14, 10.97], [10.25, 8.88, 5.83], [2.79, 6.75, 8.15], [8.53, 5.58, 8.06], [1.47, 0.01, 9.68], [6.49, 6.5, 1.81], [5.87, 1.63, 3.97], [5.3, 9.22, 4.0], [5.73, 3.88, 0.65], [12.98, 6.36, 0.02], [3.37, 1.63, 12.7], [13.49, 12.8, 7.04], [6.98, 0.81, 13.77], [10.23, 3.14, 10.32], [5.15, 13.06, 10.59], [9.26, 12.36, 12.63], [5.39, 8.69, 7.87], [2.08, 11.01, 8.26], [3.01, 12.78, 0.6], [9.06, 11.37, 9.26], [4.63, 1.87, 8.15], [9.79, 3.49, 14.56], [3.21, 5.43, 4.21], [9.58, 3.98, 3.46], [2.44, 9.28, 14.16], [4.99, 4.81, 10.61], [9.64, 0.08, 7.42]], "Se": [[7.81, 9.92, 3.73], [11.74, 14.35, 8.93], [8.4, 3.02, 8.42], [14.65, 12.09, 9.32], [4.48, 0.63, 0.08], [10.3, 5.73, 10.0], [4.31, 11.06, 13.84], [3.8, 13.76, 8.41], [0.57, 6.48, 13.68], [6.69, 6.82, 10.5], [2.79, 6.24, 10.74], [1.7, 10.57, 1.58], [11.61, 8.11, 13.42], [2.12, 7.81, 5.36], [7.05, 12.78, 8.6], [12.21, 13.71, 3.88], [2.56, 13.93, 11.97], [6.94, 0.42, 6.03], [7.63, 4.19, 13.07], [4.0, 4.77, 13.67], [6.91, 12.98, 13.75], [5.02, 4.63, 7.99], [8.47, 13.47, 2.76], [0.3, 0.27, 6.73], [9.85, 12.51, 6.19], [0.8, 8.6, 8.49], [2.49, 2.48, 9.51], [11.99, 11.37, 11.57], [3.7, 3.31, 2.38], [5.74, 7.23, 5.6], [8.6, 2.17, 1.72], [10.08, 11.45, 0.15]], "Te": [[4.7, 12.67, 2.9], [13.67, 5.16, 9.33], [12.56, 2.43, 1.58], [3.37, 7.11, 1.93], [7.01, 4.17, 4.67], [9.43, 6.14, 1.47], [8.42, 8.87, 8.03], [0.76, 4.85, 7.33], [10.59, 6.05, 5.93], [1.22, 14.72, 2.75], [7.87, 10.12, 11.54], [0.95, 2.1, 14.24], [10.86, 2.01, 5.68], [12.24, 9.95, 2.57], [3.9, 10.26, 10.26], [0.57, 11.31, 5.17], [13.85, 1.3, 11.17], [12.3, 9.71, 7.62], [3.47, 2.06, 5.52], [14.28, 8.17, 2.42], [6.34, 8.04, 14.22], [0.6, 10.5, 12.37], [12.37, 4.33, 12.72], [4.73, 10.84, 6.26], [6.34, 1.13, 11.04], [0.46, 4.64, 3.63], [10.21, 0.85, 13.13], [13.58, 13.53, 14.56]]}}, "density": {"method": "The volume that VASP's r²SCAN+rVV10 gave after the learned potential's quench.", "known_error": "It was about 4% under the measured density in 32 chalcogenide glasses and films.", "g_per_cm3": 5.67}, "thermal_conductivity": {"method": "Calculated by the harmonic theory of Allen and Feldman, in r²SCAN+rVV10 without spin, by our plane-wave PAW DFT code. That relaxed the cell's atoms again at its volume, to 0.003 eV/Å, and found its force constants by perturbation theory, at 300 eV and Γ. They were interpolated to 4×4×4 wavevectors. The long-ranged forces of the Born charges are left out in this cell, where the filled and empty levels at that k-point, which may be a defect's, lie within 0.5 eV, and the levels there are smeared by 0.05 eV. A mode's diffusivity sums its couplings to the others by the heat flux, and we gave that sum's delta function a Gaussian's standard deviation of 0.3 meV, which is four spacings of the lower half of the modes. The modes have Bose–Einstein statistics, and the structure is frozen at every temperature. Anharmonicity, the long free paths of sound waves, any electrons' heat and a film's interfaces are left out.", "known_error": "It usually reads low, and it failed its check on changes. For about 35 chalcogenide glasses and films at room temperature, it gave a median of about 0.75 of the measured value, and 0.6 to 1.15 for eight in ten. Most bulk selenides read about 0.7, as did Ge₂Sb₂Te₅, the best-measured film, while one laboratory's films and two Te-rich glasses mostly read high. It followed the changes among bulk Ge–Ga–Se glasses, but among like tellurides it did worse than assuming none. Other temperatures are unchecked, and many such glasses soften or crystallise below 600 K.", "at_300_k_w_per_m_k": 0.173, "along_x_y_and_z_at_300_k_w_per_m_k": [0.166, 0.17, 0.183], "by_temperature_w_per_m_k": {"100 K": 0.159, "150 K": 0.167, "200 K": 0.171, "250 K": 0.172, "300 K": 0.173, "400 K": 0.174, "500 K": 0.174, "600 K": 0.175}}, "notes_on_the_results": {"remarks": ["3 of the 6 melts showed Bragg peaks at first, and ended amorphous only when cooled again, faster."]}, "run_times": ["r²SCAN+rVV10 relaxation, perturbation theory and Allen–Feldman sums in our DFT code (100 atoms): 2,806 s on 16 vCPUs (AMD EPYC)."]}